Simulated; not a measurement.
{"series": "The Ba–Cd system: Hall coefficients", "what_changes": "the structure, and the share of Cd where the formulas differ", "about": "These values are gathered from the members' own records, and the series may have further members that aren't given here. A pair of members is compared in the methods that have both. The methods disagree on it if two put it in opposite orders, each by more than any stated margin, and it's otherwise too close to tell if one is within that margin. Signs are counted likewise. A percentage is null where the mean size is within the margin. Agreement between methods doesn't show that they're right.", "quantities": [{"quantity": "the mean weak-field Hall coefficient at 295 K, for equal mean free paths, in 1e-10 m³/C", "methods_and_checks": ["Plane-wave PAW DFT, on perfect crystals at zero pressure, some of which may really be disordered, or stable only at another pressure or temperature. The main method is r²SCAN. Every method takes the main one's 0 K lattice. The transport is semiclassical, and the scattering isn't calculated: all states are assumed to have equal paths. The mean is a third of the Hall tensor's trace, and is negative for electrons. Our Hall coefficients missed their lab check, which was fixed beforehand for equal paths. In 15 nonmagnetic compounds at room temperature, two of them silicides and none an aluminide, the main method's differed from the measured ones by a median 59%, with one sign wrong, and 5 of 14 elements' signs were wrong too. For equal times the compounds' differed by 57%, with no sign wrong. With the phonons' own scattering they differed by 39%, with no sign wrong, in the 14 that gave a value. Most of the measurements are of films or were read off figures, and three doubtful ones were left out. Other studies of three of our worst misses, which we looked for only afterwards, differ from those used by up to tenfold and lie nearer to ours, so these figures may overstate our errors up to twofold."], "members": [{"member": "Ba2Cd (I4/mmm)"}, {"member": "BaCd (Pm-3m)", "note": "In HSE06 the program warned of a possible lower state, with a gap or unpaired spins, though true metals can get that warning too. None was searched for.", "r²SCAN": 1.84, "PBEsol": 2.17, "LAK": 1.82, "HSE06": 1.97, "r²SCAN with spin–orbit coupling": 1.82}, {"member": "BaCd2 (Imma)", "note": "In HSE06 the program warned of a possible lower state, with a gap or unpaired spins, though true metals can get that warning too. None was searched for. The mean Hall coefficient's sign depends on the scattering: r²SCAN's for equal paths is the opposite of that for equal times, and so may be wrong. In r²SCAN its bands' parts of the mean Hall coefficient for equal paths nearly cancel, so unequal scattering could change even its sign.", "r²SCAN": -3.73, "PBEsol": -2.59, "LAK": -4.61, "HSE06": -4.9, "r²SCAN with spin–orbit coupling": -5.78}, {"member": "BaCd11 (I4_1/amd)", "note": "The mean Hall coefficient's sign depends on the scattering: r²SCAN's for equal paths is the opposite of that for equal times, and so may be wrong. In r²SCAN its bands' parts of the mean Hall coefficient for equal paths nearly cancel, so unequal scattering could change even its sign.", "r²SCAN": 0.222, "PBEsol": -0.093, "LAK": 0.427, "HSE06": 0.676, "r²SCAN with spin–orbit coupling": 0.224}]}, {"quantity": "the mean weak-field Hall coefficient at 295 K, for equal relaxation times, in 1e-10 m³/C", "methods_and_checks": ["Plane-wave PAW DFT, on perfect crystals at zero pressure, some of which may really be disordered, or stable only at another pressure or temperature. The main method is r²SCAN. Every method takes the main one's 0 K lattice. The transport is semiclassical, and the scattering isn't calculated: all states are assumed to have equal times. The mean is a third of the Hall tensor's trace, and is negative for electrons. Our Hall coefficients missed their lab check, which was fixed beforehand for equal paths. In 15 nonmagnetic compounds at room temperature, two of them silicides and none an aluminide, the main method's differed from the measured ones by a median 59%, with one sign wrong, and 5 of 14 elements' signs were wrong too. For equal times the compounds' differed by 57%, with no sign wrong. With the phonons' own scattering they differed by 39%, with no sign wrong, in the 14 that gave a value. Most of the measurements are of films or were read off figures, and three doubtful ones were left out. Other studies of three of our worst misses, which we looked for only afterwards, differ from those used by up to tenfold and lie nearer to ours, so these figures may overstate our errors up to twofold."], "members": [{"member": "Ba2Cd (I4/mmm)"}, {"member": "BaCd (Pm-3m)", "note": "In HSE06 the program warned of a possible lower state, with a gap or unpaired spins, though true metals can get that warning too. None was searched for.", "r²SCAN": -0.048, "PBEsol": 0.635, "LAK": -0.103, "HSE06": 0.372, "r²SCAN with spin–orbit coupling": -0.11}, {"member": "BaCd2 (Imma)", "note": "In HSE06 the program warned of a possible lower state, with a gap or unpaired spins, though true metals can get that warning too. None was searched for. The mean Hall coefficient's sign depends on the scattering: r²SCAN's for equal paths is the opposite of that for equal times, and so may be wrong. In r²SCAN its bands' parts of the mean Hall coefficient for equal paths nearly cancel, so unequal scattering could change even its sign.", "r²SCAN": 5.78, "PBEsol": 5.05, "LAK": 4.71, "HSE06": 4.08, "r²SCAN with spin–orbit coupling": 6.95}, {"member": "BaCd11 (I4_1/amd)", "note": "The mean Hall coefficient's sign depends on the scattering: r²SCAN's for equal paths is the opposite of that for equal times, and so may be wrong. In r²SCAN its bands' parts of the mean Hall coefficient for equal paths nearly cancel, so unequal scattering could change even its sign.", "r²SCAN": -2.59, "PBEsol": -2.32, "LAK": -2.78, "HSE06": -2.66, "r²SCAN with spin–orbit coupling": -2.82}]}, {"quantity": "the mean weak-field Hall coefficient at 295 K, for the phonons' own scattering, in 1e-10 m³/C", "methods_and_checks": ["Plane-wave PAW DFT, on perfect crystals at zero pressure, some of which may really be disordered, or stable only at another pressure or temperature. The main method is r²SCAN. The linearised Boltzmann equation was solved at 295 K, at each functional's own 0 K lattice and without spin–orbit coupling, with harmonic phonons and their couplings from density-functional perturbation theory. It leaves out thermal expansion, anharmonicity, defects and all other scattering. The mean is a third of the Hall tensor's trace, and is negative for electrons. Our Hall coefficients missed their lab check, which was fixed beforehand for equal paths. In 15 nonmagnetic compounds at room temperature, two of them silicides and none an aluminide, the main method's differed from the measured ones by a median 59%, with one sign wrong, and 5 of 14 elements' signs were wrong too. For equal times the compounds' differed by 57%, with no sign wrong. With the phonons' own scattering they differed by 39%, with no sign wrong, in the 14 that gave a value. Most of the measurements are of films or were read off figures, and three doubtful ones were left out. Other studies of three of our worst misses, which we looked for only afterwards, differ from those used by up to tenfold and lie nearer to ours, so these figures may overstate our errors up to twofold."], "members": [{"member": "Ba2Cd (I4/mmm)"}, {"member": "BaCd (Pm-3m)", "note": "In HSE06 the program warned of a possible lower state, with a gap or unpaired spins, though true metals can get that warning too. None was searched for.", "r²SCAN": 0.632, "PBEsol": 1.14, "RPBE": 2.03}]}, {"quantity": "the transverse magnetoresistance at 295 K, in 10 T and for a path of 10 nm, in %", "methods_and_checks": ["Plane-wave PAW DFT, on perfect crystals at zero pressure, some of which may really be disordered, or stable only at another pressure or temperature. The main method is r²SCAN. Every method takes the main one's 0 K lattice. The transport is semiclassical, and the scattering isn't calculated: all states are assumed to have equal paths. It's a mean over three axes at right angles, and has no lab check."], "members": [{"member": "Ba2Cd (I4/mmm)"}, {"member": "BaCd (Pm-3m)", "note": "In HSE06 the program warned of a possible lower state, with a gap or unpaired spins, though true metals can get that warning too. None was searched for.", "r²SCAN": 0.39, "PBEsol": 0.41, "LAK": 0.4, "HSE06": 0.42, "r²SCAN with spin–orbit coupling": 0.39}, {"member": "BaCd2 (Imma)", "note": "In HSE06 the program warned of a possible lower state, with a gap or unpaired spins, though true metals can get that warning too. None was searched for.", "r²SCAN": 4.8, "PBEsol": 4.8, "LAK": 4.5, "HSE06": 4.7, "r²SCAN with spin–orbit coupling": 4.1}, {"member": "BaCd11 (I4_1/amd)", "r²SCAN": 4.8, "PBEsol": 5.3, "LAK": 4.2, "HSE06": 4.4, "r²SCAN with spin–orbit coupling": 4.5}]}]}